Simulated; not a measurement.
{"formula": "CoHf6N4", "space_group": "Cmcm", "property": "electric field gradients and quadrupole couplings", "method": {"name": "r²SCAN", "program": "dft", "known_error": "In our tests on 74 crystals, none a known magnet or with a U, 83 quadrupole couplings lay typically 10% from the measured ones, but small ones can be far off, and in four salts with nearly degenerate d orbitals Fe's Mössbauer splittings were mostly 1.6 to 3 times too large."}, "notes": ["The gradients are for atoms at rest. Vzz is the tensor's principal value of largest size. A coupling is the size of eQVzz/h, for the isotope's tabulated quadrupole moment Q (Stone, IAEA, INDC(NDS)-0833, 2021). A site's number counts its element's sites in the structure's order.", "Spin–orbit coupling is left out, which can move the gradients at and beside Hf. In our tests it moved some heavy elements' by next to nothing, and Bi's in Bi₂Se₃ by over half.", "The gradients are those of the magnetic state, whose order, uneven filling of the orbitals or slight distortion can give a site a gradient or an asymmetry that the structure's symmetry forbids. Where it makes a site's atoms differ, the largest is given. An NQR line leaves out the hyperfine field of that order, which would split it.", "The remaining notes are on the crystal's structure and ground state.", "r²SCAN can give a metal moments that are too large, or that the real one lacks, and can choose the wrong order."], "caution": "Some of these results are doubtful; see the notes after them.", "structure": {"cell": {"a": 3.22, "b": 10.815, "c": 16.854}, "sites": [["Co", "4c", 0, 0.16, 0.25], ["Hf", "4a", 0, 0, 0], ["Hf", "4c", 0, 0.8414, 0.25], ["Hf", "8f", 0, 0.2738, 0.0824], ["Hf", "8f", 0, 0.4571, 0.6562], ["N", "8f", 0, 0.0934, 0.6194], ["N", "8f", 0, 0.3624, 0.5383]], "relaxed_in": "r²SCAN", "starting_structure": "a calculated one from the Alexandria database"}, "values": {"sites": {"Co": {"Vzz_1e21_V_per_m2": 8.12, "asymmetry": 0.2, "Vzz_axis": "along a", "isotope": "59Co", "quadrupole_coupling_size_MHz": 82.5, "highest_NQR_line_MHz": 17.6}, "Hf1": {"Vzz_1e21_V_per_m2": -8.6, "asymmetry": 0.09, "isotope": "177Hf", "quadrupole_coupling_size_MHz": 701, "highest_NQR_line_MHz": 150}, "Hf2": {"Vzz_1e21_V_per_m2": -8.85, "asymmetry": 0.41, "isotope": "177Hf", "quadrupole_coupling_size_MHz": 721, "highest_NQR_line_MHz": 152}, "Hf3": {"Vzz_1e21_V_per_m2": -4.42, "asymmetry": 0.01, "isotope": "177Hf", "quadrupole_coupling_size_MHz": 360, "highest_NQR_line_MHz": 77.1}, "Hf4": {"Vzz_1e21_V_per_m2": 6.55, "asymmetry": 0.81, "isotope": "177Hf", "quadrupole_coupling_size_MHz": 534, "highest_NQR_line_MHz": 106}, "N1": {"Vzz_1e21_V_per_m2": -0.32, "asymmetry": 0.55, "isotope": "14N", "quadrupole_coupling_size_MHz": 0.159, "highest_NQR_line_MHz": 0.141}, "N2": {"Vzz_1e21_V_per_m2": -0.38, "asymmetry": 0.09, "isotope": "14N", "quadrupole_coupling_size_MHz": 0.188, "highest_NQR_line_MHz": 0.145}}}, "ground_state": {"method": "r²SCAN", "program": "dft", "energy_above_hull_meV_per_atom": 1, "magnetic_order": "antiferromagnetic"}, "notes_on_the_results": {"notes": ["By Löwdin's projections, Co's d orbitals hold 7.83 electrons, and dxy + dx²−y² − (dxz + dyz)/2 − dz² is +0.10, with z along the axis of Vzz. These counts move charge from anions to cations, so they compare only between sites with like neighbours, and to about 0.03 electron. A positive imbalance makes Vzz more positive, but uneven p orbitals, which aren't counted, often outweigh it.", "At Hf1, Hf2, Hf3, Hf4, N1 and N2, a coarser mesh of k-points may change the gradient by up to a quarter, or by 0.04 × 10²¹ V/m² where it is small.", "Where the asymmetry is near 1, Vzz's sign and axis say little."]}, "run_times": {"this_property": ["r²SCAN single point with electric field gradients, 5 runs (22 atoms, spin-polarised): from 4.8 min (640 k-points) to 10 min (300 k-points) on 16 vCPUs, summing to 35 min.", "r²SCAN single point with electric field gradients (22 atoms, 640 k-points, spin-polarised): 12 min on 32 vCPUs (Intel Xeon).", "r²SCAN single point, 2 runs (22 atoms, 640 k-points, spin-polarised): 4.7 to 11 min each on 16 vCPUs (AMD EPYC).", "Together these used 20 vCPU-hours."]}}